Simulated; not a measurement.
{"series": "dissociative adsorption, as the site changes (reaction: C₃H₈(g) → CH(CH₃)₂* + H*; crystal: GaN; face: (10-10); cover of the other sites: none)", "what_changes": "the site", "about": "These values are gathered from the members' own records, and the series may have further members that aren't given here. A pair of members is compared in the methods that have both. The methods disagree on it if two put it in opposite orders, each by more than any stated margin, and it's otherwise too close to tell if one is within that margin. Signs are counted likewise. A percentage is null where the mean size is within the margin. Agreement between methods doesn't show that they're right.", "quantities": [{"quantity": "the barrier from the lowest earlier minimum on the surface to the saddle, in eV", "methods_and_checks": ["Plane-wave PAW DFT on slabs in the DFT code, with no zero-point terms. A learned potential proposed the structures, r²SCAN+rVV10 converged them, and any other method is a single point on those. This sort of step missed our check against measurements. Against 3 measured activation energies of hydrides' and HCl's sticking on Si(001) and Ge(001), with zero-point terms added and the lowest of our mechanisms for each, r²SCAN+rVV10 was off by 0.33 eV on average (98% of their mean size), and too low in each. On the same structures the error was 0.26 eV (77%) in HSE06-D3(BJ), 0.21 eV (62%) in rev-vdW-DF2, 0.19 eV (57%) in RPBE. An apparent activation energy of sticking is only a rough measure of the saddle's energy from the gas. RPBE has no dispersion term, so can put a state that dispersion binds, as it does a large adsorbed molecule, far too high. The methods' agreement is therefore also counted without it."], "members": [{"member": "at two bonded surface atoms (bare Ga and bare N)", "r²SCAN+rVV10": 1.18, "HSE06-D3(BJ)": 1.17, "rev-vdW-DF2": 1.16, "RPBE": 1.19, "ωB97M-V": 1.35}, {"member": "at two top atoms that face each other across a trough (bare Ga and bare N)", "r²SCAN+rVV10": 0.81, "HSE06-D3(BJ)": 0.83, "rev-vdW-DF2": 0.79, "RPBE": 1.03, "ωB97M-V": 0.96}], "agreement": {"margin": 0.03, "all methods but RPBE": {"on_each_member's_sign": {"agree": 2, "disagree": 0}, "on_each_pair's_order": {"agree": 1, "disagree": 0}}, "all methods": {"on_each_member's_sign": {"agree": 2, "disagree": 0}, "on_each_pair's_order": {"agree": 1, "disagree": 0}}, "HSE06-D3(BJ) against r²SCAN+rVV10": {"on_each_member's_sign": {"agree": 2, "disagree": 0}, "on_each_pair's_order": {"agree": 1, "disagree": 0}, "mean_difference": 0.005, "mean_absolute_difference_as_percent_of_the_mean_size": 1.5, "mean_absolute_difference_in_changes_between_members_as_percent_of_their_mean_size": 8.1}, "rev-vdW-DF2 against r²SCAN+rVV10": {"on_each_member's_sign": {"agree": 2, "disagree": 0}, "on_each_pair's_order": {"agree": 1, "disagree": 0}, "mean_difference": -0.02, "mean_absolute_difference_as_percent_of_the_mean_size": 2.0, "mean_absolute_difference_in_changes_between_members_as_percent_of_their_mean_size": 0.0}, "ωB97M-V against r²SCAN+rVV10": {"on_each_member's_sign": {"agree": 2, "disagree": 0}, "on_each_pair's_order": {"agree": 1, "disagree": 0}, "mean_difference": 0.16, "mean_absolute_difference_as_percent_of_the_mean_size": 16.1, "mean_absolute_difference_in_changes_between_members_as_percent_of_their_mean_size": 5.4}, "RPBE against r²SCAN+rVV10": {"on_each_member's_sign": {"agree": 2, "disagree": 0}, "on_each_pair's_order": {"agree": 1, "disagree": 0}, "mean_difference": 0.115, "mean_absolute_difference_as_percent_of_the_mean_size": 11.6, "mean_absolute_difference_in_changes_between_members_as_percent_of_their_mean_size": 56.8}}}, {"quantity": "the largest rise on the whole way from the reactants to the products, any desorption included, in eV", "methods_and_checks": ["Plane-wave PAW DFT on slabs in the DFT code, with no zero-point terms. A learned potential proposed the structures, r²SCAN+rVV10 converged them, and any other method is a single point on those. This sort of step missed our check against measurements. Against 3 measured activation energies of hydrides' and HCl's sticking on Si(001) and Ge(001), with zero-point terms added and the lowest of our mechanisms for each, r²SCAN+rVV10 was off by 0.33 eV on average (98% of their mean size), and too low in each. On the same structures the error was 0.26 eV (77%) in HSE06-D3(BJ), 0.21 eV (62%) in rev-vdW-DF2, 0.19 eV (57%) in RPBE. An apparent activation energy of sticking is only a rough measure of the saddle's energy from the gas. RPBE has no dispersion term, so can put a state that dispersion binds, as it does a large adsorbed molecule, far too high. The methods' agreement is therefore also counted without it."], "members": [{"member": "at two bonded surface atoms (bare Ga and bare N)", "r²SCAN+rVV10": 1.18, "HSE06-D3(BJ)": 1.17, "rev-vdW-DF2": 1.16, "RPBE": 1.47, "ωB97M-V": 1.35}, {"member": "at two top atoms that face each other across a trough (bare Ga and bare N)", "r²SCAN+rVV10": 0.81, "HSE06-D3(BJ)": 0.83, "rev-vdW-DF2": 0.79, "RPBE": 1.23, "ωB97M-V": 0.96}], "agreement": {"margin": 0.03, "all methods but RPBE": {"on_each_member's_sign": {"agree": 2, "disagree": 0}, "on_each_pair's_order": {"agree": 1, "disagree": 0}}, "all methods": {"on_each_member's_sign": {"agree": 2, "disagree": 0}, "on_each_pair's_order": {"agree": 1, "disagree": 0}}, "HSE06-D3(BJ) against r²SCAN+rVV10": {"on_each_member's_sign": {"agree": 2, "disagree": 0}, "on_each_pair's_order": {"agree": 1, "disagree": 0}, "mean_difference": 0.005, "mean_absolute_difference_as_percent_of_the_mean_size": 1.5, "mean_absolute_difference_in_changes_between_members_as_percent_of_their_mean_size": 8.1}, "rev-vdW-DF2 against r²SCAN+rVV10": {"on_each_member's_sign": {"agree": 2, "disagree": 0}, "on_each_pair's_order": {"agree": 1, "disagree": 0}, "mean_difference": -0.02, "mean_absolute_difference_as_percent_of_the_mean_size": 2.0, "mean_absolute_difference_in_changes_between_members_as_percent_of_their_mean_size": 0.0}, "ωB97M-V against r²SCAN+rVV10": {"on_each_member's_sign": {"agree": 2, "disagree": 0}, "on_each_pair's_order": {"agree": 1, "disagree": 0}, "mean_difference": 0.16, "mean_absolute_difference_as_percent_of_the_mean_size": 16.1, "mean_absolute_difference_in_changes_between_members_as_percent_of_their_mean_size": 5.4}, "RPBE against r²SCAN+rVV10": {"on_each_member's_sign": {"agree": 2, "disagree": 0}, "on_each_pair's_order": {"agree": 1, "disagree": 0}, "mean_difference": 0.355, "mean_absolute_difference_as_percent_of_the_mean_size": 35.7, "mean_absolute_difference_in_changes_between_members_as_percent_of_their_mean_size": 35.1}}}, {"quantity": "the saddle's energy from the gas, in eV", "methods_and_checks": ["Plane-wave PAW DFT on slabs in the DFT code, with no zero-point terms. A learned potential proposed the structures, r²SCAN+rVV10 converged them, and any other method is a single point on those. This sort of step missed our check against measurements. Against 3 measured activation energies of hydrides' and HCl's sticking on Si(001) and Ge(001), with zero-point terms added and the lowest of our mechanisms for each, r²SCAN+rVV10 was off by 0.33 eV on average (98% of their mean size), and too low in each. On the same structures the error was 0.26 eV (77%) in HSE06-D3(BJ), 0.21 eV (62%) in rev-vdW-DF2, 0.19 eV (57%) in RPBE. An apparent activation energy of sticking is only a rough measure of the saddle's energy from the gas. RPBE has no dispersion term, so can put a state that dispersion binds, as it does a large adsorbed molecule, far too high. The methods' agreement is therefore also counted without it."], "members": [{"member": "at two bonded surface atoms (bare Ga and bare N)", "r²SCAN+rVV10": 0.64, "HSE06-D3(BJ)": 0.59, "rev-vdW-DF2": 0.76, "RPBE": 1.47, "ωB97M-V": 0.75}, {"member": "at two top atoms that face each other across a trough (bare Ga and bare N)", "r²SCAN+rVV10": 0.31, "HSE06-D3(BJ)": 0.28, "rev-vdW-DF2": 0.39, "RPBE": 1.23, "ωB97M-V": 0.44}], "agreement": {"margin": 0.03, "all methods but RPBE": {"on_each_member's_sign": {"agree": 2, "disagree": 0}, "on_each_pair's_order": {"agree": 1, "disagree": 0}}, "all methods": {"on_each_member's_sign": {"agree": 2, "disagree": 0}, "on_each_pair's_order": {"agree": 1, "disagree": 0}}, "HSE06-D3(BJ) against r²SCAN+rVV10": {"on_each_member's_sign": {"agree": 2, "disagree": 0}, "on_each_pair's_order": {"agree": 1, "disagree": 0}, "mean_difference": -0.04, "mean_absolute_difference_as_percent_of_the_mean_size": 8.4, "mean_absolute_difference_in_changes_between_members_as_percent_of_their_mean_size": 6.1}, "rev-vdW-DF2 against r²SCAN+rVV10": {"on_each_member's_sign": {"agree": 2, "disagree": 0}, "on_each_pair's_order": {"agree": 1, "disagree": 0}, "mean_difference": 0.1, "mean_absolute_difference_as_percent_of_the_mean_size": 21.1, "mean_absolute_difference_in_changes_between_members_as_percent_of_their_mean_size": 12.1}, "ωB97M-V against r²SCAN+rVV10": {"on_each_member's_sign": {"agree": 2, "disagree": 0}, "on_each_pair's_order": {"agree": 1, "disagree": 0}, "mean_difference": 0.12, "mean_absolute_difference_as_percent_of_the_mean_size": 25.3, "mean_absolute_difference_in_changes_between_members_as_percent_of_their_mean_size": 6.1}, "RPBE against r²SCAN+rVV10": {"on_each_member's_sign": {"agree": 2, "disagree": 0}, "on_each_pair's_order": {"agree": 1, "disagree": 0}, "mean_difference": 0.875, "mean_absolute_difference_as_percent_of_the_mean_size": 184.2, "mean_absolute_difference_in_changes_between_members_as_percent_of_their_mean_size": 27.3}}}, {"quantity": "the adsorption energy, in eV", "methods_and_checks": ["Plane-wave PAW DFT on slabs in the DFT code, with no zero-point terms. A learned potential proposed the structures, r²SCAN+rVV10 converged them, and any other method is a single point on those. This sort of step missed our check against measurements. Against 3 measured activation energies of hydrides' and HCl's sticking on Si(001) and Ge(001), with zero-point terms added and the lowest of our mechanisms for each, r²SCAN+rVV10 was off by 0.33 eV on average (98% of their mean size), and too low in each. On the same structures the error was 0.26 eV (77%) in HSE06-D3(BJ), 0.21 eV (62%) in rev-vdW-DF2, 0.19 eV (57%) in RPBE. An apparent activation energy of sticking is only a rough measure of the saddle's energy from the gas. RPBE has no dispersion term, so can put a state that dispersion binds, as it does a large adsorbed molecule, far too high. The methods' agreement is therefore also counted without it."], "members": [{"member": "at two bonded surface atoms (bare Ga and bare N)", "r²SCAN+rVV10": -0.54, "HSE06-D3(BJ)": -0.58, "rev-vdW-DF2": -0.4, "RPBE": 0.29, "ωB97M-V": -0.59}, {"member": "at two top atoms that face each other across a trough (bare Ga and bare N)", "r²SCAN+rVV10": -0.51, "HSE06-D3(BJ)": -0.54, "rev-vdW-DF2": -0.39, "RPBE": 0.2, "ωB97M-V": -0.53}], "agreement": {"margin": 0.03, "all methods but RPBE": {"on_each_member's_sign": {"agree": 2, "disagree": 0}, "on_each_pair's_order": {"agree": 0, "disagree": 0, "too_close_to_tell": 1}}, "all methods": {"on_each_member's_sign": {"agree": 0, "disagree": 2}, "on_each_pair's_order": {"agree": 0, "disagree": 1}}, "HSE06-D3(BJ) against r²SCAN+rVV10": {"on_each_member's_sign": {"agree": 2, "disagree": 0}, "on_each_pair's_order": {"agree": 0, "disagree": 0, "too_close_to_tell": 1}, "mean_difference": -0.035, "mean_absolute_difference_as_percent_of_the_mean_size": 6.7, "mean_absolute_difference_in_changes_between_members_as_percent_of_their_mean_size": 33.3}, "rev-vdW-DF2 against r²SCAN+rVV10": {"on_each_member's_sign": {"agree": 2, "disagree": 0}, "on_each_pair's_order": {"agree": 0, "disagree": 0, "too_close_to_tell": 1}, "mean_difference": 0.13, "mean_absolute_difference_as_percent_of_the_mean_size": 24.8, "mean_absolute_difference_in_changes_between_members_as_percent_of_their_mean_size": 66.7}, "ωB97M-V against r²SCAN+rVV10": {"on_each_member's_sign": {"agree": 2, "disagree": 0}, "on_each_pair's_order": {"agree": 0, "disagree": 0, "too_close_to_tell": 1}, "mean_difference": -0.035, "mean_absolute_difference_as_percent_of_the_mean_size": 6.7, "mean_absolute_difference_in_changes_between_members_as_percent_of_their_mean_size": 100.0}, "RPBE against r²SCAN+rVV10": {"on_each_member's_sign": {"agree": 0, "disagree": 2}, "on_each_pair's_order": {"agree": 0, "disagree": 0, "too_close_to_tell": 1}, "mean_difference": 0.77, "mean_absolute_difference_as_percent_of_the_mean_size": 146.7, "mean_absolute_difference_in_changes_between_members_as_percent_of_their_mean_size": 400.0}}}, {"quantity": "the reaction energy, in eV", "methods_and_checks": ["Plane-wave PAW DFT on slabs in the DFT code, with no zero-point terms. A learned potential proposed the structures, r²SCAN+rVV10 converged them, and any other method is a single point on those. This sort of step missed our check against measurements. Against 3 measured activation energies of hydrides' and HCl's sticking on Si(001) and Ge(001), with zero-point terms added and the lowest of our mechanisms for each, r²SCAN+rVV10 was off by 0.33 eV on average (98% of their mean size), and too low in each. On the same structures the error was 0.26 eV (77%) in HSE06-D3(BJ), 0.21 eV (62%) in rev-vdW-DF2, 0.19 eV (57%) in RPBE. An apparent activation energy of sticking is only a rough measure of the saddle's energy from the gas. RPBE has no dispersion term, so can put a state that dispersion binds, as it does a large adsorbed molecule, far too high. The methods' agreement is therefore also counted without it."], "members": [{"member": "at two bonded surface atoms (bare Ga and bare N)", "r²SCAN+rVV10": -1.76, "HSE06-D3(BJ)": -1.87, "rev-vdW-DF2": -1.59, "RPBE": -0.84, "ωB97M-V": -1.87}, {"member": "at two top atoms that face each other across a trough (bare Ga and bare N)", "r²SCAN+rVV10": -1.17, "HSE06-D3(BJ)": -1.27, "rev-vdW-DF2": -1.02, "RPBE": -0.3, "ωB97M-V": -1.26}], "agreement": {"margin": 0.03, "all methods but RPBE": {"on_each_member's_sign": {"agree": 2, "disagree": 0}, "on_each_pair's_order": {"agree": 1, "disagree": 0}}, "all methods": {"on_each_member's_sign": {"agree": 2, "disagree": 0}, "on_each_pair's_order": {"agree": 1, "disagree": 0}}, "HSE06-D3(BJ) against r²SCAN+rVV10": {"on_each_member's_sign": {"agree": 2, "disagree": 0}, "on_each_pair's_order": {"agree": 1, "disagree": 0}, "mean_difference": -0.105, "mean_absolute_difference_as_percent_of_the_mean_size": 7.2, "mean_absolute_difference_in_changes_between_members_as_percent_of_their_mean_size": 1.7}, "rev-vdW-DF2 against r²SCAN+rVV10": {"on_each_member's_sign": {"agree": 2, "disagree": 0}, "on_each_pair's_order": {"agree": 1, "disagree": 0}, "mean_difference": 0.16, "mean_absolute_difference_as_percent_of_the_mean_size": 10.9, "mean_absolute_difference_in_changes_between_members_as_percent_of_their_mean_size": 3.4}, "ωB97M-V against r²SCAN+rVV10": {"on_each_member's_sign": {"agree": 2, "disagree": 0}, "on_each_pair's_order": {"agree": 1, "disagree": 0}, "mean_difference": -0.1, "mean_absolute_difference_as_percent_of_the_mean_size": 6.8, "mean_absolute_difference_in_changes_between_members_as_percent_of_their_mean_size": 3.4}, "RPBE against r²SCAN+rVV10": {"on_each_member's_sign": {"agree": 2, "disagree": 0}, "on_each_pair's_order": {"agree": 1, "disagree": 0}, "mean_difference": 0.895, "mean_absolute_difference_as_percent_of_the_mean_size": 61.1, "mean_absolute_difference_in_changes_between_members_as_percent_of_their_mean_size": 8.5}}}]}